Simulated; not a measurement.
{"formula": "W3MoTe6Se2", "space_group": "P3m1", "property": "Seebeck coefficient against doping and temperature", "of": {"carriers": "electrons"}, "method": {"name": "Boltzmann equation at a constant relaxation time, on HSE06's bands with spin–orbit coupling, as our own script fitted them to its levels and r²SCAN's", "program": "The DFT code and BoltzTraP2 26.3.1", "known_error": "In our tests on 16 doped crystals with gaps under 1 eV in r²SCAN, it missed 66 measured coefficients by 20 μV/K in the median, and nine in ten by under 70. Our checks add no k-points between the lines that a note describes, so a value can occasionally be off by several times what they show, above all where many bands cross near an edge, as in a supercell."}, "notes": ["The undoped values hang on the gap, and the coefficient above all on the assumption that electrons and holes have the same relaxation time. At 300 K they hold only for a perfect crystal, since a real one's defects can outnumber so few carriers.", "Each mass is that of one parabolic band with as many electrons and the same conductivity or Seebeck coefficient. Those are of the electrons alone, and count the undoped crystal's own among them.", "While one sign of carrier conducts, the coefficient depends on how the relaxation time changes with energy, and not on its length. The second set of values has scattering in proportion to the density of states, which in doped crystals missed measurements by more, nearly always falling short, and sometimes had the wrong sign.", "The highest power factor is sought among the dopings of 10¹⁷ to 10²¹ per cm³ that give the coefficient the carriers' own sign, and leave the Fermi level within 0.5 eV of the gap.", "Doping only moves the Fermi level in the static crystal's bands, which is crude at 10²¹ per cm³. Phonon drag and polarons are left out, and whether the crystal can be so doped or so heated isn't calculated.", "The remaining notes are on the crystal's structure and ground state.", "The ground state's two gaps alone don't show whether spin–orbit coupling has inverted the bands.", "With spin–orbit coupling a gap in r²SCAN+rVV10 is usually too narrow, unless the bands are inverted, so it needn't be nearer the real one than the gap without."], "caution": "Some of these results are doubtful; see the notes after them.", "structure": {"cell": {"a": 3.474, "c": 27.931}, "sites": [["W", "1a", 0, 0, 0], ["W", "1a", 0, 0, 0.4999], ["W", "1b", "1/3", "2/3", 0.7432], ["Mo", "1b", "1/3", "2/3", 0.2566], ["Te", "1a", 0, 0, 0.1914], ["Te", "1a", 0, 0, 0.3217], ["Te", "1a", 0, 0, 0.6779], ["Te", "1a", 0, 0, 0.8086], ["Te", "1b", "1/3", "2/3", 0.0654], ["Te", "1b", "1/3", "2/3", 0.9346], ["Se", "1b", "1/3", "2/3", 0.4423], ["Se", "1b", "1/3", "2/3", 0.5575]], "relaxed_in": "r²SCAN+rVV10", "starting_structure": "a calculated one from the Alexandria database"}, "values": {"net_doping_per_cm3": [1e+18, 1e+19, 1e+20, 1e+21], "seebeck_coefficient_microvolt_per_K": {"300 K": [-400, -214, -59, null], "600 K": [-143, -262, -103, null], "900 K": [-83, -164, -134, null]}, "seebeck_coefficient_with_scattering_by_density_of_states_microvolt_per_K": {"300 K": [-346, -170, -51, null], "600 K": [-198, -242, -87, null], "900 K": [-140, -185, -111, null]}, "seebeck_coefficient_by_axis_microvolt_per_K": {"a": {"300 K": [-400, -214, -59, null], "600 K": [-143, -262, -103, null], "900 K": [-83, -164, -134, null]}, "c": {"300 K": [null, null, null, null], "600 K": [null, null, null, null], "900 K": [null, null, null, null]}}, "conductivity_over_relaxation_time_1e18_per_ohm_m_s": {"300 K": [0.076, 0.72, 6.2, null], "600 K": [0.25, 0.69, 5.9, null], "900 K": [0.93, 1.1, 5.6, null]}, "conductivity_over_relaxation_time_by_axis_1e18_per_ohm_m_s": {"a": {"300 K": [0.11, 1.1, 9.2, null], "600 K": [0.37, 1.0, 8.8, null], "900 K": [1.4, 1.7, 8.3, null]}, "c": {"300 K": [null, null, null, null], "600 K": [null, null, null, null], "900 K": [null, null, null, null]}}, "undoped_seebeck_coefficient_microvolt_per_K": {"300 K": -110, "600 K": -71, "900 K": -70}, "undoped_seebeck_coefficient_with_scattering_by_density_of_states_microvolt_per_K": {"300 K": -279, "600 K": -147, "900 K": -132}, "undoped_seebeck_coefficient_by_axis_microvolt_per_K": {"a": {"300 K": -110, "600 K": -71, "900 K": -70}, "c": {"300 K": null, "600 K": null, "900 K": null}}, "undoped_conductivity_over_relaxation_time_1e18_per_ohm_m_s": {"300 K": 0.0058, "600 K": 0.23, "900 K": 0.91}, "undoped_conductivity_over_relaxation_time_by_axis_1e18_per_ohm_m_s": {"a": {"300 K": 0.0087, "600 K": 0.35, "900 K": 1.4}, "c": {"300 K": null, "600 K": null, "900 K": null}}, "undoped_carriers_of_each_sign_per_cm3": {"300 K": 4.5e+16, "600 K": 2.1e+18, "900 K": 9.5e+18}, "fermi_level_above_the_conduction_band_bottom_eV": {"300 K": [-0.06, 0.01, 0.14, null], "600 K": [-0.12, -0.05, 0.13, null], "900 K": [-0.12, -0.08, 0.11, null]}, "conductivity_mass_in_electron_masses": {"300 K": [0.37, 0.39, 0.46, null], "600 K": [0.43, 0.43, 0.48, null], "900 K": [0.47, 0.47, 0.51, null]}, "seebeck_mass_in_electron_masses": {"300 K": [0.49, 0.5, 0.43, null], "600 K": [0.46, 0.46, 0.4, null], "900 K": [0.42, 0.42, 0.39, null]}, "highest_power_factor_over_relaxation_time_1e10_W_per_m_K2_s": {"300 K": 3.7, "600 K": 7.5, "900 K": 10}, "doping_at_that_power_factor_per_cm3": {"300 K": 2e+19, "600 K": 4e+19, "900 K": 8e+19}, "seebeck_coefficient_at_that_power_factor_microvolt_per_K": {"300 K": -149, "600 K": -164, "900 K": -150}, "gap_of_these_bands_eV": 0.3}, "ground_state": {"method": "r²SCAN+rVV10", "program": "dft", "energy_above_hull_meV_per_atom": 42, "magnetic_order": "none"}, "notes_on_the_results": {"notes": ["The bands are r²SCAN's, corrected by a fit to HSE06's own levels at 35 k-points. Near the edges the fit misses a point that is left out of it by about 6 meV, on average.", "The bands have a gap of 0.30 eV, against a gap of 0.15 eV in r²SCAN with spin–orbit coupling. HSE06 was made self-consistent on a thin k-mesh, which can widen a narrow gap by about 0.05 eV.", "The sums count the calculated bands' states within 1.2 eV of the band edges, with BoltzTraP2's limit on the Fermi function's argument (fd._FD_XMAX) set to 60. For the second set, our script finds the mean squared velocity at each energy in bins of 0.005 meV, on up to eight randomly shifted k-meshes.", "BoltzTraP2 interpolated the bands from 375 k-points that symmetry leaves distinct, and misses further points near the edges by about 1 meV. The crystal's lattice planes lie up to 27.9 Å apart, so each k-point near a band edge was put on a line of 16 across the zone, at right angles to those planes. As a check, the sums were repeated with lines of half as many, and with a Fourier series that is smoother from one line to the next, each time with other random shifts. That changes the given tables of Seebeck coefficients and conductivities by 5% or less, with a coefficient's size taken as at least 86 μV/K and at most 500. Any that it changes by over 5%, or doesn't give, is null, as is an axis's coefficient wherever its conductivity is. So is any mass or power factor that rests on one, or itself changes by over 10%, or whose best doping isn't settled. The values along an axis are null wherever it conducts under 2% as well as the best, since the fit's errors of a few meV can exceed the bands' own dispersion along it.", "The undoped crystal's own electrons and holes change the coefficient by 10 μV/K or more up to 10¹⁹ per cm³ at 600 K and up to 10¹⁹ at 900 K, and the second set's often at heavier doping and lower temperature too. Those values hang on the gap, and on giving electrons and holes the same relaxation time.", "A Seebeck coefficient is also null where the Fermi level would lie over 0.5 eV beyond the gap, which wasn't calculated.", "The values without an axis are for grains of all orientations side by side. It can conduct under 5% as well along c as it does at best, so the coefficient there is of little use, and a few carriers of the other sign can set it.", "The remaining notes are on the crystal's structure and ground state.", "In r²SCAN+rVV10, a gap as narrow as this crystal's is often half the real one, or less."]}, "run_times": {"this_property": ["r²SCAN single point, 2 runs (12 atoms): 12 s (49 k-points) and 19 s (144 k-points) on 4 vCPUs (AMD EPYC).", "r²SCAN single point with band energies (12 atoms, 144 k-points, bands at 61 k-points): 18 s on 16 vCPUs (AMD EPYC).", "r²SCAN single point with band energies (12 atoms, 144 k-points, bands at 5 k-points): 24 s on 4 vCPUs (AMD EPYC).", "r²SCAN+SOC single point with band energies, 5 runs (12 atoms, 144 k-points): from 49 s (bands at 19 k-points) to 75 s (bands at 42 k-points) on 16 vCPUs (Intel Xeon), summing to 4.9 min.", "Gaussian-process model of a hybrid's correction to the bands, 3 runs: 1 s each on 4 vCPUs (AMD EPYC), summing to 3 s.", "HSE06+SOC single point with band energies, 5 runs (12 atoms, 25 k-points, bands at 6 k-points, light settings): 3.6 to 5.0 min each on 32 vCPUs (Intel Xeon), summing to 22 min.", "r²SCAN+SOC single point with band energies, 4 runs (12 atoms, 144 k-points): from 2.9 min (bands at 78 k-points) to 4.1 min (bands at 79 k-points) on 16 vCPUs (Intel Xeon), summing to 14 min.", "BoltzTraP2, band interpolation and Boltzmann transport, 3 runs (12 atoms, 20 bands): from 36 s (195 irreducible k-points) to 1.8 min (375 irreducible k-points) on 4 vCPUs (AMD EPYC), summing to 3.6 min.", "Together these used 17 vCPU-hours."]}}